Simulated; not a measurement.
{"formula": "Sc3Co4Al", "space_group": "Pmmm", "property": "relaxed structure and formation energy", "method": {"name": "r²SCAN", "program": "dft", "known_error": "On magnetic metals in our tests, it missed measured formation enthalpies by 0.08 eV per atom and volumes by 2% on average. Its competing phases and elements may have used any of our builds. Put on one zero, their energies agreed within 0.13 meV per atom in nine of ten, but about one magnetic run in fifty ended in another state."}, "notes": ["A learned potential took the relaxation's first steps, and DFT finished it. No distortion of lower symmetry was looked for, except any that an order of spins or orbitals brings, so the crystal may be unstable against one.", "The hull is built from a list of measured and predicted phases of these elements, in the same method. Most of those were relaxed by a learned potential and then loosely by DFT, which in a few left the potential's cell as it was.", "In our tests the cohesive energies of 22 transition metals missed by 0.4 eV per atom on average, and a compound carries its elements' errors in proportion.", "The states at the Fermi level are averaged over about 0.1 eV.", "A label such as Sc1 counts that element's sites, in the structure's order.", "The formation energy is relative to hcp Sc (ferromagnetic in r²SCAN, unlike the real metal; the moments lower that metal by about 40 meV per Sc atom), ferromagnetic fcc Co (lower in r²SCAN than its usual form) and fcc Al.", "Our list of phases has no other structure of this formula, so none was compared.", "r²SCAN puts the magnetic metals Cr, Fe and Co too low in energy beside many of their compounds, so one that has been made can seem unstable, most of all where that element is among its competing phases. In our tests, the formation energies of CoSb, Co₂P, Zr₂Co, HfCo₂, FeGe, FeSi and Cr₃Si lay about 0.1 to 0.2 eV per atom above measured ones, but those of Pt's alloys with Cr or Fe (CrPt₃, FePt, FePt₃ and Fe₃Pt) lay about as far below.", "r²SCAN can give a metal moments that are too large, or that the real one lacks, and can choose the wrong order."], "caution": "Some of these results are doubtful; see the notes after them.", "structure": {"cell": {"a": 3.028, "b": 4.347, "c": 8.746}, "sites": [["Sc", "1a", 0, 0, 0], ["Sc", "2r", 0, 0.5, 0.2582], ["Co", "1f", 0.5, 0.5, 0], ["Co", "1h", 0.5, 0.5, 0.5], ["Co", "2s", 0.5, 0, 0.2646], ["Al", "1c", 0, 0, 0.5]], "relaxed_in": "r²SCAN", "before_relaxation": {"source": "a calculated one from the Alexandria database", "space_group": "Pmmm", "cell": {"a": 3.087, "b": 4.291, "c": 8.596}, "sites": [["Sc", "1a", 0, 0, 0], ["Sc", "2r", 0, 0.5, 0.2593], ["Co", "1f", 0.5, 0.5, 0], ["Co", "1h", 0.5, 0.5, 0.5], ["Co", "2s", 0.5, 0, 0.2641], ["Al", "1c", 0, 0, 0.5]]}}, "values": {"formation_energy_eV_per_atom": -0.311, "energy_above_hull_meV_per_atom": 49, "cohesive_energy_eV_per_atom": 4.63, "band_gap_eV": 0.0, "states_at_fermi_level_per_eV_per_atom": 0.3, "unenhanced_sommerfeld_coefficient_mJ_per_K2_per_mol_of_atoms": 0.71, "density_g_per_cm3": 5.74, "volume_Å3_per_atom": 14.39, "magnetic_order": "antiferromagnetic", "kind_of_order_is_decided_in_this_method": true, "net_moment_μB_per_formula_unit": 0.0, "dimensions_of_bonding": 3, "is_polar": false, "nearest_neighbours_Å": {"Co–Al": 2.56, "Sc–Co": 2.6}, "neighbours": {"Sc1": "8 Co (4 at 2.65 and 4 at 2.77 Å) and 6 Sc (2 at 3.03 and 4 at 3.13 Å)", "Sc2": "8 Co (2 at 2.60, 4 at 2.65 and 2 at 2.72 Å), 4 Sc (2 at 3.03 and 2 at 3.13 Å) and 2 Al at 3.03 Å", "Co1": "8 Sc (4 at 2.65 and 4 at 2.72 Å) and 2 Co at 3.03 Å", "Co2": "4 Sc at 2.60 Å, 4 Al at 2.65 Å and 6 Co (4 at 2.99 and 2 at 3.03 Å)", "Co3": "2 Al at 2.56 Å, 6 Sc (4 at 2.65 and 2 at 2.77 Å) and 4 Co (2 at 2.99 and 2 at 3.03 Å)", "Al": "8 Co (4 at 2.56 and 4 at 2.65 Å), 2 Al at 3.03 Å and 4 Sc at 3.03 Å"}, "lowest_mixture_of_other_formulas": [{"formula": "Sc2Co3Al", "space_group": "P6_3/mmc", "share_of_atoms": 0.75, "formation_energy_eV_per_atom": -0.382, "structure_is_from": "Alexandria"}, {"formula": "ScCo", "space_group": "Pm-3m", "share_of_atoms": 0.25, "formation_energy_eV_per_atom": -0.295, "structure_is_from": "the Materials Project"}], "energy_above_that_mixture_meV_per_atom": 49}, "notes_on_the_results": {"notes": ["Against the structure on which the magnetic orders were first compared, the lowest one's relaxation strains the crystal by up to 2.9%."]}, "run_times": {"relaxation_and_ground_state": ["The learned potential PET-OMat, first guess at the structure, which DFT may not use (8 atoms): 10 s on 4 vCPUs (Intel Xeon).", "r²SCAN single point (8 atoms, 80 k-points, spin-polarised): 1.9 min on 4 vCPUs (AMD EPYC).", "r²SCAN single point, 2 runs (16 atoms, spin-polarised, light settings): 39 s (189 k-points) and 2.5 min (240 k-points) on 16 vCPUs (AMD EPYC).", "r²SCAN relaxation, 4 runs (spin-polarised): from 16 s (8 atoms, 324 k-points, 7 steps) to 64 s (16 atoms, 400 k-points, 4 steps) on 16 vCPUs (AMD EPYC), summing to 2.5 min.", "r²SCAN single point, 11 runs (8 atoms, light settings): from 8 s (378 k-points) to 23 s (378 k-points, spin-polarised) on 4 vCPUs (AMD EPYC), summing to 3.0 min.", "r²SCAN single point, 16 runs (spin-polarised): from 15 s to 81 s (both of those: 16 atoms, 216 k-points, light settings) on 16 vCPUs (AMD EPYC), summing to 7.7 min.", "r²SCAN single point with band energies (16 atoms, 400 k-points, bands at 192 k-points, spin-polarised): 41 s on 16 vCPUs (AMD EPYC).", "Together these used 4.1 vCPU-hours."]}}